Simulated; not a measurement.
{"material": "amorphous Al₀.₆Zr₀.₄O₁.₇ on Ge", "family": "amorphous insulators on silicon, germanium and other cubic channels", "design": {"channel": "Ge", "host": "Al", "guest": "Zr", "share": 0.4, "nitrogen": 0}, "what": "one periodic stack of amorphous Al₀.₆Zr₀.₄O₁.₇ and Ge(001), with two interfaces", "formula": "Al30Zr20Ge88O101", "method": "A stack is periodic, with two abrupt interfaces on Ge(001), and has no native oxide, interlayer, hydrogen or fixed charge. The insulator has just enough extra anions to take the electrons of the faces' cut bonds. The insulator was melted and quenched between the faces by the learned potential PET-MAD, with every mass set to 25 u, under restraints that keep the channel whole, its back bonds free of anions, the anions apart and the film unpolarised. Then r²SCAN relaxed it for up to about eight steps at one k-point, with the channel's inner planes held, and lined up the two sides by the potentials at their atoms. The insulator's edges are medians over 6 cells of the glass alone, which PET-MAD quenched and r²SCAN relaxed. They are from PBE0 with 1/ε∞ of exact exchange, in one snapshot of PET-MAD's zero-point and 300 K vibrations. The channel's edges are HSE06's at r²SCAN's lattice, with the valence edge raised as spin–orbit coupling raises r²SCAN's. The code is our DFT code, but for the channel's lattice and spin–orbit shift and the glass's ε∞, which are VASP's.", "check_against_measurements": {"summary": "This method failed its check, against internal photoemission from one group on 12 channels and photoemission from seven groups on silicon. Between channels, a change in the insulator's conduction edge over the channel's valence edge was 0.68 eV off (root mean square), where 0.5 was allowed and predicting no change gives 0.70. A change of insulator was 0.69 eV off for electrons, against 0.64, and 0.87 for holes, against 0.92. Without silica, both were about twice as far off as predicting no change. Against internal photoemission, the conduction edges of insulators other than silica lay 0.5 eV too low on silicon, on average, and 0.5 eV too high on germanium. Barriers for holes were 0.7 eV too high on average, and Al₂O₃'s and HfO₂'s on silicon 0.9 to 2.3 eV too high. Nine of the alloy channels weren't compared, SiGe among them. The channel's gap, which the barrier for electrons subtracts, is unchecked, as are the density, the permittivity and the bonds.", "properties": {}}, "caveats": ["The potential feels no long-range field, and it sets where the ions near the interface end up, and so the interface's dipole. Melting eight pairs again in r²SCAN moved their mean barriers by up to 0.7 eV, and the standard errors leave that out.", "A stack has a gap if r²SCAN gives it over 0.3 eV at its one k-point. The others are averaged in, and the mean is unsound if they are the majority.", "By our own rule, a cell is partly crystallised if its cations' strongest Bragg peak is over half a perfect crystal's. Glassy ones have 0.15 to 0.4 of it, and some lie between.", "The hybrid's gaps of these glasses can miss those of real films by about 2 eV either way. Silica's is 9.9 eV against a measured 8.9 (Afanas'ev and Stesmans, 2000)."], "against_photoemission": "This very pair wasn't compared. In the check's Al₂O₃ on Ge, the insulator's conduction edge over the channel's valence edge is 0.58 eV above one group's measured value, and the barrier for holes is 0.48 eV above what follows from that group's gap of the insulator. This design may miss by another amount.", "this_stack": {"electron_barrier_ev": 3.206, "hole_barrier_ev": 2.815, "r2scan_gap_at_one_k_point_ev": 0.864}, "mean_of_all_stacks": {"electron_barrier_ev": 2.967, "hole_barrier_ev": 3.052, "percent_with_a_gap": 90.0}, "partly_crystallised": false, "strongest_bragg_peak_of_the_cations": 0.208, "mean_atom_of_the_channel_faces": {"bonds_to_insulator_anions": 2.062, "bonds_to_insulator_cations": 0.0, "bonds_along_the_face": 0.0, "share_with_under_four_bonds": 0.0}, "largest_force_left_ev_angstrom": 0.398, "quench_ps": 14.1, "structure_from_learned_potential": {"lattice_angstrom": [[11.361, 0.0, 0.0], [0.0, 11.361, 0.0], [0.0, 0.0, 31.519]], "sites_fractional": [["Ge", 0.0237, 0.0342, 0.4512], ["Ge", 0.2401, 0.2321, 0.4512], ["Ge", 0.9863, 0.4905, 0.4587], ["Ge", 0.2498, 0.7597, 0.4594], ["Ge", 0.4673, 0.9668, 0.4522], ["Ge", 0.7726, 0.2874, 0.4479], ["Ge", 0.5224, 0.5453, 0.4408], ["Ge", 0.7464, 0.7583, 0.4515], ["Ge", 0.1288, 0.3842, 0.4107], ["Ge", 0.3755, 0.1212, 0.4064], ["Ge", 0.1282, 0.8815, 0.4097], ["Ge", 0.3709, 0.6548, 0.4033], ["Ge", 0.6295, 0.3878, 0.4031], ["Ge", 0.8824, 0.1396, 0.4061], ["Ge", 0.6226, 0.8817, 0.4054], ["Ge", 0.8863, 0.6335, 0.4097], ["Ge", 0.0079, 0.2597, 0.3613], ["Ge", 0.2512, 0.999, 0.3612], ["Ge", 0.0066, 0.7559, 0.363], ["Ge", 0.2549, 0.5065, 0.3633], ["Ge", 0.5027, 0.2518, 0.3622], ["Ge", 0.7544, 0.0081, 0.3628], ["Ge", 0.5072, 0.7572, 0.358], ["Ge", 0.7588, 0.5105, 0.3608], ["Ge", 0.125, 0.125, 0.3154], ["Ge", 0.375, 0.375, 0.3154], ["Ge", 0.125, 0.625, 0.3154], ["Ge", 0.375, 0.875, 0.3154], ["Ge", 0.625, 0.125, 0.3154], ["Ge", 0.875, 0.375, 0.3154], ["Ge", 0.625, 0.625, 0.3154], ["Ge", 0.875, 0.875, 0.3154], ["Ge", 0.0, 0.0, 0.2703], ["Ge", 0.25, 0.25, 0.2703], ["Ge", 0.0, 0.5, 0.2703], ["Ge", 0.25, 0.75, 0.2703], ["Ge", 0.5, 0.0, 0.2703], ["Ge", 0.75, 0.25, 0.2703], ["Ge", 0.5, 0.5, 0.2703], ["Ge", 0.75, 0.75, 0.2703], ["Ge", 0.125, 0.375, 0.2253], ["Ge", 0.375, 0.125, 0.2253], ["Ge", 0.125, 0.875, 0.2253], ["Ge", 0.375, 0.625, 0.2253], ["Ge", 0.625, 0.375, 0.2253], ["Ge", 0.875, 0.125, 0.2253], ["Ge", 0.625, 0.875, 0.2253], ["Ge", 0.875, 0.625, 0.2253], ["Ge", 0.0, 0.25, 0.1802], ["Ge", 0.25, 0.0, 0.1802], ["Ge", 0.0, 0.75, 0.1802], ["Ge", 0.25, 0.5, 0.1802], ["Ge", 0.5, 0.25, 0.1802], ["Ge", 0.75, 0.0, 0.1802], ["Ge", 0.5, 0.75, 0.1802], ["Ge", 0.75, 0.5, 0.1802], ["Ge", 0.125, 0.125, 0.1352], ["Ge", 0.375, 0.375, 0.1352], ["Ge", 0.125, 0.625, 0.1352], ["Ge", 0.375, 0.875, 0.1352], ["Ge", 0.625, 0.125, 0.1352], ["Ge", 0.875, 0.375, 0.1352], ["Ge", 0.625, 0.625, 0.1352], ["Ge", 0.875, 0.875, 0.1352], ["Ge", 0.0071, 0.9932, 0.0919], ["Ge", 0.2536, 0.2516, 0.085], ["Ge", 0.9984, 0.4992, 0.0877], ["Ge", 0.2529, 0.75, 0.0891], ["Ge", 0.4944, 0.0056, 0.0894], ["Ge", 0.7512, 0.2527, 0.0908], ["Ge", 0.4941, 0.5011, 0.0892], ["Ge", 0.7529, 0.75, 0.0895], ["Ge", 0.1206, 0.3769, 0.0402], ["Ge", 0.3834, 0.1252, 0.0365], ["Ge", 0.1311, 0.8768, 0.0439], ["Ge", 0.3719, 0.6266, 0.042], ["Ge", 0.6238, 0.3774, 0.0459], ["Ge", 0.8864, 0.1245, 0.0521], ["Ge", 0.6255, 0.8811, 0.0494], ["Ge", 0.8739, 0.6252, 0.0415], ["Ge", 0.0065, 0.2255, 0.9996], ["Ge", 0.2298, 0.0183, 0.9946], ["Ge", 0.0193, 0.7379, 0.999], ["Ge", 0.2243, 0.5234, 0.9956], ["Ge", 0.5509, 0.2252, 0.9947], ["Ge", 0.758, 0.0078, 0.0094], ["Ge", 0.5211, 0.7458, 0.004], ["Ge", 0.7194, 0.5228, 0.9993], ["O", 0.3878, 0.1972, 0.7127], ["O", 0.8326, 0.9261, 0.9717], ["O", 0.7838, 0.2957, 0.8844], ["Al", 0.7513, 0.2323, 0.9363], ["Al", 0.8709, 0.2382, 0.6267], ["O", 0.3552, 0.1837, 0.8476], ["Zr", 0.0653, 0.685, 0.897], ["O", 0.1302, 0.2086, 0.8607], ["O", 0.4325, 0.8759, 0.6732], ["O", 0.9951, 0.6878, 0.7077], ["Al", 0.4555, 0.0623, 0.8372], ["Zr", 0.8465, 0.7439, 0.8299], ["Al", 0.7291, 0.7892, 0.7287], ["O", 0.104, 0.6146, 0.5808], ["O", 0.3502, 0.3532, 0.7799], ["O", 0.0434, 0.8772, 0.6554], ["Al", 0.5932, 0.4608, 0.9134], ["O", 0.4632, 0.0799, 0.7802], ["O", 0.4686, 0.3894, 0.8914], ["O", 0.9889, 0.3917, 0.8783], ["O", 0.1472, 0.5718, 0.8599], ["O", 0.5809, 0.988, 0.617], ["O", 0.2117, 0.1462, 0.7758], ["O", 0.5789, 0.4415, 0.5565], ["Zr", 0.9616, 0.2081, 0.8853], ["O", 0.349, 0.1817, 0.9299], ["O", 0.342, 0.0956, 0.6357], ["O", 0.0403, 0.0507, 0.9074], ["O", 0.2069, 0.2915, 0.6431], ["O", 0.8697, 0.3897, 0.4728], ["O", 0.2995, 0.5826, 0.7462], ["O", 0.8937, 0.1205, 0.8346], ["O", 0.9078, 0.4659, 0.7284], ["O", 0.1964, 0.7693, 0.5189], ["O", 0.3759, 0.4, 0.6895], ["O", 0.7909, 0.9, 0.8654], ["Al", 0.636, 0.1277, 0.5209], ["O", 0.6674, 0.5088, 0.8659], ["Al", 0.9904, 0.4494, 0.6823], ["O", 0.1258, 0.134, 0.9811], ["O", 0.5491, 0.1876, 0.5622], ["O", 0.1404, 0.0977, 0.6889], ["O", 0.7934, 0.5759, 0.5521], ["O", 0.6675, 0.711, 0.8248], ["O", 0.5125, 0.2273, 0.6408], ["O", 0.9768, 0.2024, 0.7503], ["O", 0.3512, 0.9726, 0.8678], ["Al", 0.6165, 0.1948, 0.6833], ["Zr", 0.6356, 0.5985, 0.5326], ["O", 0.7324, 0.2095, 0.6464], ["Al", 0.3378, 0.0931, 0.7486], ["O", 0.7217, 0.1157, 0.7844], ["O", 0.2594, 0.7077, 0.9064], ["O", 0.8025, 0.0915, 0.9111], ["O", 0.5035, 0.5937, 0.9121], ["Zr", 0.8347, 0.458, 0.8508], ["Al", 0.8574, 0.193, 0.7868], ["O", 0.5179, 0.4755, 0.7572], ["Al", 0.4715, 0.1019, 0.6034], ["O", 0.1365, 0.1288, 0.473], ["O", 0.9141, 0.8888, 0.5776], ["O", 0.9702, 0.5463, 0.6388], ["Al", 0.8495, 0.9222, 0.5301], ["Al", 0.0038, 0.9685, 0.6101], ["O", 0.8225, 0.3471, 0.5898], ["O", 0.7048, 0.8438, 0.6787], ["Al", 0.5601, 0.6318, 0.8589], ["Al", 0.05, 0.8338, 0.7134], ["O", 0.8689, 0.3441, 0.7992], ["O", 0.1994, 0.7797, 0.6966], ["O", 0.4711, 0.8314, 0.962], ["Zr", 0.4068, 0.3922, 0.533], ["Zr", 0.2365, 0.0955, 0.8954], ["Al", 0.0854, 0.2023, 0.6537], ["Al", 0.3561, 0.2537, 0.6598], ["O", 0.414, 0.9762, 0.5657], ["O", 0.4808, 0.5202, 0.4939], ["O", 0.1085, 0.6206, 0.9755], ["O", 0.4281, 0.5722, 0.8331], ["O", 0.2821, 0.4729, 0.9487], ["Al", 0.0902, 0.0915, 0.7437], ["O", 0.9126, 0.2516, 0.9546], ["O", 0.246, 0.801, 0.6148], ["Zr", 0.3353, 0.5233, 0.8894], ["Al", 0.6057, 0.0264, 0.7625], ["O", 0.898, 0.62, 0.8796], ["O", 0.0385, 0.9495, 0.7473], ["O", 0.6345, 0.4632, 0.6448], ["Zr", 0.2561, 0.8904, 0.5616], ["Zr", 0.9403, 0.4959, 0.5756], ["O", 0.7368, 0.6305, 0.7237], ["O", 0.7594, 0.8094, 0.5049], ["Al", 0.2476, 0.2701, 0.8148], ["O", 0.5496, 0.0114, 0.498], ["O", 0.3672, 0.8675, 0.479], ["Zr", 0.7204, 0.0641, 0.8525], ["O", 0.9737, 0.1205, 0.6223], ["Al", 0.1608, 0.6096, 0.5238], ["O", 0.3684, 0.3531, 0.5928], ["Al", 0.3892, 0.5084, 0.7852], ["Zr", 0.638, 0.3383, 0.6049], ["Zr", 0.2625, 0.9518, 0.6652], ["O", 0.7167, 0.449, 0.9501], ["O", 0.2119, 0.5537, 0.6564], ["O", 0.144, 0.9948, 0.5863], ["O", 0.0193, 0.5371, 0.5118], ["O", 0.5622, 0.1415, 0.8709], ["Zr", 0.3808, 0.8294, 0.9078], ["O", 0.0005, 0.7954, 0.947], ["Zr", 0.104, 0.6929, 0.6428], ["Al", 0.1161, 0.4251, 0.8497], ["O", 0.3325, 0.2815, 0.4926], ["Al", 0.4572, 0.2391, 0.8953], ["O", 0.8845, 0.5798, 0.8012], ["O", 0.6905, 0.2366, 0.4905], ["O", 0.1993, 0.6114, 0.4674], ["O", 0.1126, 0.3682, 0.7987], ["Al", 0.0016, 0.3649, 0.7603], ["O", 0.4957, 0.6541, 0.6974], ["O", 0.4947, 0.78, 0.8635], ["O", 0.5833, 0.9658, 0.8269], ["O", 0.2974, 0.9587, 0.7273], ["O", 0.2544, 0.9567, 0.9438], ["O", 0.5838, 0.2687, 0.9407], ["O", 0.2725, 0.5059, 0.5429], ["O", 0.6452, 0.6365, 0.4656], ["O", 0.6333, 0.6484, 0.9868], ["Al", 0.8854, 0.618, 0.7448], ["O", 0.9691, 0.3065, 0.6622], ["O", 0.8538, 0.7774, 0.7654], ["O", 0.1137, 0.414, 0.7157], ["O", 0.4276, 0.7841, 0.7803], ["Al", 0.251, 0.4828, 0.7063], ["O", 0.0672, 0.3741, 0.5787], ["O", 0.6907, 0.1407, 0.9858], ["Al", 0.5555, 0.8184, 0.8097], ["Zr", 0.913, 0.9323, 0.9135], ["O", 0.6012, 0.0543, 0.7055], ["O", 0.9483, 0.9783, 0.494], ["Zr", 0.5799, 0.9088, 0.5584], ["O", 0.7273, 0.0173, 0.544], ["O", 0.5632, 0.7387, 0.5598], ["Al", 0.4519, 0.3326, 0.7359], ["Zr", 0.3724, 0.7552, 0.7243], ["O", 0.0025, 0.8178, 0.8641], ["O", 0.63, 0.8715, 0.7597], ["Zr", 0.6038, 0.5245, 0.7045], ["Al", 0.5816, 0.9272, 0.6699], ["O", 0.6004, 0.3122, 0.7173], ["Zr", 0.2116, 0.4404, 0.6024], ["O", 0.2632, 0.3871, 0.8577]]}, "structure_after_r2scan": {"lattice_angstrom": [[11.361, 0.0, 0.0], [0.0, 11.361, 0.0], [0.0, 0.0, 31.519]], "sites_fractional": [["Ge", 0.016, 0.0296, 0.4489], ["Ge", 0.2317, 0.2247, 0.4498], ["Ge", 0.9799, 0.4847, 0.4565], ["Ge", 0.2424, 0.7538, 0.4574], ["Ge", 0.4612, 0.9616, 0.4508], ["Ge", 0.7677, 0.2812, 0.4463], ["Ge", 0.5174, 0.538, 0.4387], ["Ge", 0.7388, 0.7498, 0.4499], ["Ge", 0.125, 0.3803, 0.4105], ["Ge", 0.3702, 0.1177, 0.4059], ["Ge", 0.1223, 0.8774, 0.4092], ["Ge", 0.3674, 0.6497, 0.403], ["Ge", 0.6251, 0.3822, 0.4023], ["Ge", 0.8778, 0.1367, 0.4045], ["Ge", 0.6177, 0.877, 0.405], ["Ge", 0.8819, 0.63, 0.4092], ["Ge", 0.0055, 0.2574, 0.3604], ["Ge", 0.2473, 0.9946, 0.3605], ["Ge", 0.0027, 0.7525, 0.3618], ["Ge", 0.2518, 0.5026, 0.3624], ["Ge", 0.4988, 0.2476, 0.3611], ["Ge", 0.7508, 0.0041, 0.3618], ["Ge", 0.5033, 0.7528, 0.3574], ["Ge", 0.7552, 0.5071, 0.3603], ["Ge", 0.125, 0.125, 0.3154], ["Ge", 0.375, 0.375, 0.3154], ["Ge", 0.125, 0.625, 0.3154], ["Ge", 0.375, 0.875, 0.3154], ["Ge", 0.625, 0.125, 0.3154], ["Ge", 0.875, 0.375, 0.3154], ["Ge", 0.625, 0.625, 0.3154], ["Ge", 0.875, 0.875, 0.3154], ["Ge", 0.0, 0.0, 0.2703], ["Ge", 0.25, 0.25, 0.2703], ["Ge", 0.0, 0.5, 0.2703], ["Ge", 0.25, 0.75, 0.2703], ["Ge", 0.5, 0.0, 0.2703], ["Ge", 0.75, 0.25, 0.2703], ["Ge", 0.5, 0.5, 0.2703], ["Ge", 0.75, 0.75, 0.2703], ["Ge", 0.125, 0.375, 0.2253], ["Ge", 0.375, 0.125, 0.2253], ["Ge", 0.125, 0.875, 0.2253], ["Ge", 0.375, 0.625, 0.2253], ["Ge", 0.625, 0.375, 0.2253], ["Ge", 0.875, 0.125, 0.2253], ["Ge", 0.625, 0.875, 0.2253], ["Ge", 0.875, 0.625, 0.2253], ["Ge", 0.0, 0.25, 0.1802], ["Ge", 0.25, 0.0, 0.1802], ["Ge", 0.0, 0.75, 0.1802], ["Ge", 0.25, 0.5, 0.1802], ["Ge", 0.5, 0.25, 0.1802], ["Ge", 0.75, 0.0, 0.1802], ["Ge", 0.5, 0.75, 0.1802], ["Ge", 0.75, 0.5, 0.1802], ["Ge", 0.125, 0.125, 0.1352], ["Ge", 0.375, 0.375, 0.1352], ["Ge", 0.125, 0.625, 0.1352], ["Ge", 0.375, 0.875, 0.1352], ["Ge", 0.625, 0.125, 0.1352], ["Ge", 0.875, 0.375, 0.1352], ["Ge", 0.625, 0.625, 0.1352], ["Ge", 0.875, 0.875, 0.1352], ["Ge", 0.0091, 0.9916, 0.0926], ["Ge", 0.2522, 0.2501, 0.0853], ["Ge", 0.9978, 0.4981, 0.0876], ["Ge", 0.2517, 0.75, 0.0889], ["Ge", 0.4954, 0.0017, 0.09], ["Ge", 0.7513, 0.2515, 0.0917], ["Ge", 0.4922, 0.5011, 0.0895], ["Ge", 0.7523, 0.7475, 0.0897], ["Ge", 0.1163, 0.3714, 0.0397], ["Ge", 0.3761, 0.1158, 0.0372], ["Ge", 0.126, 0.8728, 0.0426], ["Ge", 0.3674, 0.6236, 0.0414], ["Ge", 0.6196, 0.3723, 0.0473], ["Ge", 0.8846, 0.12, 0.0537], ["Ge", 0.6216, 0.8739, 0.0488], ["Ge", 0.8686, 0.6199, 0.0404], ["Ge", 0.9994, 0.2185, 0.9996], ["Ge", 0.2213, 0.0134, 0.993], ["Ge", 0.0129, 0.7323, 0.9984], ["Ge", 0.2192, 0.5184, 0.9956], ["Ge", 0.548, 0.213, 0.9999], ["Ge", 0.7586, 0.0004, 0.0119], ["Ge", 0.5143, 0.7418, 0.0027], ["Ge", 0.7082, 0.516, 0.9997], ["O", 0.3772, 0.1904, 0.7095], ["O", 0.832, 0.9235, 0.9727], ["O", 0.7658, 0.2869, 0.886], ["Al", 0.7362, 0.221, 0.938], ["Al", 0.861, 0.2285, 0.6253], ["O", 0.3291, 0.1692, 0.8432], ["Zr", 0.0567, 0.6766, 0.8959], ["O", 0.1138, 0.2207, 0.8657], ["O", 0.4223, 0.8672, 0.6707], ["O", 0.9849, 0.6792, 0.7061], ["Al", 0.4405, 0.059, 0.8356], ["Zr", 0.8373, 0.7387, 0.8285], ["Al", 0.7198, 0.7835, 0.7279], ["O", 0.0924, 0.6059, 0.5789], ["O", 0.3398, 0.3471, 0.7753], ["O", 0.0314, 0.8669, 0.6536], ["Al", 0.5832, 0.4709, 0.9128], ["O", 0.4513, 0.0744, 0.7781], ["O", 0.4635, 0.3839, 0.8968], ["O", 0.9675, 0.3838, 0.8783], ["O", 0.1332, 0.543, 0.8674], ["O", 0.5732, 0.979, 0.6154], ["O", 0.1993, 0.1406, 0.7717], ["O", 0.5644, 0.4346, 0.5565], ["Zr", 0.9421, 0.2028, 0.8872], ["O", 0.3341, 0.1766, 0.9286], ["O", 0.3338, 0.0876, 0.6331], ["O", 0.0273, 0.0422, 0.905], ["O", 0.196, 0.2832, 0.6417], ["O", 0.8649, 0.3833, 0.4707], ["O", 0.2895, 0.5745, 0.7438], ["O", 0.8786, 0.1179, 0.8348], ["O", 0.8985, 0.4582, 0.7273], ["O", 0.1897, 0.7619, 0.5176], ["O", 0.3663, 0.3932, 0.6862], ["O", 0.7808, 0.8964, 0.8637], ["Al", 0.6319, 0.1182, 0.5195], ["O", 0.6562, 0.5089, 0.8649], ["Al", 0.9813, 0.4394, 0.6812], ["O", 0.1177, 0.1289, 0.9798], ["O", 0.5442, 0.1771, 0.5606], ["O", 0.1282, 0.0879, 0.6862], ["O", 0.7825, 0.5616, 0.5497], ["O", 0.6567, 0.7078, 0.8228], ["O", 0.5043, 0.2188, 0.6386], ["O", 0.9649, 0.1948, 0.7496], ["O", 0.3425, 0.9662, 0.8676], ["Al", 0.6066, 0.1865, 0.6813], ["Zr", 0.6248, 0.5876, 0.5308], ["O", 0.7234, 0.1999, 0.6452], ["Al", 0.3273, 0.0868, 0.7456], ["O", 0.7091, 0.1119, 0.7836], ["O", 0.2471, 0.7036, 0.9025], ["O", 0.7863, 0.0821, 0.9117], ["O", 0.4893, 0.598, 0.9095], ["Zr", 0.823, 0.4532, 0.8491], ["Al", 0.8455, 0.1874, 0.7862], ["O", 0.5076, 0.4695, 0.7544], ["Al", 0.4641, 0.0923, 0.6014], ["O", 0.1286, 0.1221, 0.4718], ["O", 0.9114, 0.8787, 0.5747], ["O", 0.9612, 0.5345, 0.6371], ["Al", 0.8436, 0.9128, 0.5279], ["Al", 0.9953, 0.9597, 0.6087], ["O", 0.8131, 0.3363, 0.5881], ["O", 0.6941, 0.8352, 0.6777], ["Al", 0.547, 0.6299, 0.8557], ["Al", 0.0399, 0.8255, 0.7113], ["O", 0.8573, 0.3384, 0.7981], ["O", 0.1891, 0.772, 0.6944], ["O", 0.4646, 0.8261, 0.9602], ["Zr", 0.3953, 0.3848, 0.5315], ["Zr", 0.2242, 0.0922, 0.8934], ["Al", 0.0752, 0.193, 0.651], ["Al", 0.3469, 0.2467, 0.6562], ["O", 0.4058, 0.9656, 0.5643], ["O", 0.4745, 0.5084, 0.4916], ["O", 0.1051, 0.6173, 0.9756], ["O", 0.418, 0.5616, 0.8314], ["O", 0.2754, 0.4674, 0.9484], ["Al", 0.0773, 0.0839, 0.7409], ["O", 0.9014, 0.2429, 0.9552], ["O", 0.235, 0.7904, 0.6127], ["Zr", 0.3231, 0.514, 0.8881], ["Al", 0.5949, 0.0232, 0.7609], ["O", 0.8857, 0.6143, 0.8774], ["O", 0.0271, 0.9415, 0.7451], ["O", 0.6281, 0.4525, 0.6434], ["Zr", 0.2473, 0.8827, 0.5603], ["Zr", 0.9309, 0.4863, 0.5733], ["O", 0.7258, 0.6246, 0.7226], ["O", 0.7544, 0.7993, 0.5031], ["Al", 0.2407, 0.2659, 0.8093], ["O", 0.5437, 0.0029, 0.4969], ["O", 0.3595, 0.863, 0.4769], ["Zr", 0.7059, 0.0606, 0.852], ["O", 0.9633, 0.1113, 0.6201], ["Al", 0.1506, 0.6031, 0.522], ["O", 0.3556, 0.3418, 0.5912], ["Al", 0.3795, 0.5013, 0.7829], ["Zr", 0.6306, 0.3289, 0.6029], ["Zr", 0.2524, 0.9445, 0.6625], ["O", 0.6951, 0.4373, 0.9512], ["O", 0.2, 0.5445, 0.6549], ["O", 0.1394, 0.9876, 0.5883], ["O", 0.0104, 0.529, 0.5102], ["O", 0.545, 0.1402, 0.8692], ["Zr", 0.372, 0.8223, 0.906], ["O", 0.9857, 0.7824, 0.9456], ["Zr", 0.0925, 0.6835, 0.6409], ["Al", 0.1079, 0.3929, 0.854], ["O", 0.3221, 0.272, 0.4922], ["Al", 0.4571, 0.2333, 0.9019], ["O", 0.8734, 0.5741, 0.7998], ["O", 0.6885, 0.2263, 0.4892], ["O", 0.1867, 0.6062, 0.4654], ["O", 0.1016, 0.3578, 0.7994], ["Al", 0.9921, 0.358, 0.7601], ["O", 0.4844, 0.6447, 0.6933], ["O", 0.4801, 0.7759, 0.8595], ["O", 0.5701, 0.963, 0.8261], ["O", 0.2866, 0.9524, 0.7244], ["O", 0.2452, 0.9517, 0.9425], ["O", 0.5694, 0.2373, 0.9442], ["O", 0.262, 0.499, 0.5413], ["O", 0.6395, 0.6269, 0.464], ["O", 0.6248, 0.6416, 0.9854], ["Al", 0.8751, 0.6104, 0.7433], ["O", 0.9594, 0.2967, 0.6607], ["O", 0.845, 0.7701, 0.7639], ["O", 0.1042, 0.4051, 0.7152], ["O", 0.423, 0.7759, 0.7761], ["Al", 0.241, 0.4733, 0.7043], ["O", 0.0574, 0.3639, 0.5765], ["O", 0.6919, 0.1375, 0.9912], ["Al", 0.5459, 0.8163, 0.8073], ["Zr", 0.9014, 0.9246, 0.9126], ["O", 0.5896, 0.0464, 0.7036], ["O", 0.9386, 0.9701, 0.4908], ["Zr", 0.5729, 0.8996, 0.5565], ["O", 0.7216, 0.0064, 0.5427], ["O", 0.5553, 0.73, 0.5573], ["Al", 0.4424, 0.3258, 0.7322], ["Zr", 0.3623, 0.7455, 0.721], ["O", 0.9926, 0.8087, 0.8622], ["O", 0.6248, 0.8697, 0.759], ["Zr", 0.5946, 0.518, 0.702], ["Al", 0.5715, 0.9186, 0.6682], ["O", 0.5906, 0.3037, 0.7153], ["Zr", 0.2, 0.4315, 0.6005], ["O", 0.2646, 0.3797, 0.853]]}, "definitions": "The barrier for holes is the channel's valence edge less the insulator's, and that for electrons is the insulator's conduction edge less the channel's. By our own rule, the glass's valence edge passes over one filled level for every 20 anions, which in oxides usually puts it 0.2 to 0.7 eV under the highest, and with nitrogen can put it further. Its conduction edge passes over up to as many empty levels that are spread over fewer than ten atoms.", "run_times": ["r²SCAN and HSE06 on the channel's crystal in our DFT code (8 atoms): 44 s on 16 vCPUs (Intel Xeon).", "melt, quench and vibrations of the glass with PET-MAD, 6 runs (108 atoms): 985 to 3,198 s each on 4 vCPUs (AMD EPYC, Intel Xeon).", "r²SCAN relaxation of the glass in our DFT code, 6 runs (108 atoms): 69 to 282 s each on 16 vCPUs (AMD EPYC, Intel Xeon).", "levels of the glass in our DFT code, once with HSE06 and twice with dielectric-dependent PBE0, 6 runs (108 atoms): 236 to 320 s each on 16 vCPUs (AMD EPYC).", "melt and quench of the insulator on the channel with PET-MAD, 10 runs (239 atoms): 678 to 1,174 s each on 16 vCPUs (AMD EPYC, Intel Xeon).", "r²SCAN relaxation of the stack in our DFT code, 10 runs (239 atoms): 164 to 613 s each on 16 vCPUs (AMD EPYC, Intel Xeon)."]}